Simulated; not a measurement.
{"material": "amorphous Ta₆₃Hf₂₇Ba₁₀ oxide", "family": "optical oxide films and glasses", "design": {"base": "Ta", "second": "Hf", "second_percent": 27, "third": "Ba", "third_percent": 10, "fourth": null, "fourth_percent": 0}, "nominal_atomic_percent": {"Ba": 3.11, "Hf": 8.4, "O": 68.9, "Ta": 19.6}, "method": "One cell of this glass, which learned potentials quenched from the melt and DFT then relaxed. One cell's values scatter about the glass's. Springs kept the hot anions from pairing. So fast a quench leaves more disorder than a real glass has, and the composition may really crystallise or unmix. VASP then calculated the cells in r²SCAN+rVV10 at one k-point, without spin. A cell counts as relaxed if no force is over 0.15 eV/Å. A learned potential proposes how the ions follow a strain or a field, and directions in which it slides are pinned. That can leave one cell's modulus a fifth too high. The moduli are Voigt's averages, an upper bound. Neighbours are counted within 1.32 times the cation's usual distance to its three nearest anions, and their means are over the cations. The mean bond length averages each kind of bond's median. The formation energy is from the elements' crystals and molecules, whose runs had their own cutoff and k-meshes, with no correction. The electrons' responses are plain r²SCAN's. The spectrum is of independent electrons on a finer mesh, with the empty bands raised by HSE06's shift. Tauc's line is fitted where α is 30,000 to 200,000 per cm, and no gap is given where it ends well below the cells' lowest transitions. The index is at 633 nm, from ε∞ in a finite field, with that spectrum's dispersion.", "check_against_measurements": {"summary": "Against measurements on dense films and bulk glasses of oxides and oxynitrides, this method's mean error, and its root-mean-square error in a change, were: density 1% low and 5% (45 cases); Young's modulus 18% low and 21% (29 cases); index 1% high and 3% (34 cases); dielectric constant κ 3% low and 37% (76 cases); Tauc gap 13% low and 23% (31 cases, and 1 with no value). Over amorphous materials of all sorts, they were 1% high and 2% for 50 bond lengths, and 1% high and 13% for 53 coordination numbers. No formation energy or thermal conductivity was compared.", "properties": {"density": {"bar": "met", "least_change_taken_as_resolved": "12%"}, "Young's modulus": {"bar": "missed, with an error in a change of 21% (23% among films), against a bar of 11% and 64% for predicting no change", "least_change_taken_as_resolved": "26%"}, "refractive index": {"bar": "missed, with an error in a change of 4.1% among films, against a bar of 3.5% and 19% for predicting no change", "least_change_taken_as_resolved": "7%"}, "dielectric constant κ": {"bar": "missed, with an error in a change of 37% (45% among films), against a bar of 15% and 90% for predicting no change", "least_change_taken_as_resolved": "57%"}, "Tauc gap": {"bar": "missed, with an error in a change of 23%, against a bar of 9% and 39% for predicting no change", "least_change_taken_as_resolved": "26%"}, "mean bond length": {"bar": "missed, with an error in a change of 2.7% among films, against a bar of 2% and 22% for predicting no change", "least_change_taken_as_resolved": "4%"}, "mean coordination number": {"bar": "missed, with an error in a change of 13% (15% among films), against a bar of 10% and 69% for predicting no change", "least_change_taken_as_resolved": "17%"}}}, "atoms_in_the_cell": {"Ba": 3, "Hf": 9, "O": 71, "Ta": 20}, "density_g_per_cm3": 7.916, "youngs_modulus_gpa": 87.461, "mean_coordination": 6.219, "mean_bond_length_angstrom": 2.125, "formation_energy_ev_per_atom": -3.238, "bulk_modulus_gpa": 53.624, "shear_modulus_gpa": 35.607, "failures": [], "structure_from_the_learned_potential": {"cubic_cell_side_angstrom": 11.298, "positions_angstrom": {"Ba": [[5.789, 9.746, 7.286], [7.476, 3.474, 10.323], [3.632, 9.95, 11.131]], "Hf": [[10.478, 10.287, 5.626], [2.615, 4.325, 1.954], [0.235, 8.714, 8.318], [10.712, 4.488, 2.517], [1.218, 3.157, 8.066], [0.467, 2.645, 5.087], [7.21, 11.073, 0.445], [8.783, 6.753, 1.093], [1.406, 7.62, 3.45]], "O": [[10.815, 6.642, 0.991], [2.119, 7.877, 7.861], [5.309, 3.648, 0.668], [10.745, 7.402, 3.884], [9.124, 5.548, 10.634], [8.452, 11.104, 2.214], [3.921, 5.889, 1.131], [10.878, 4.754, 4.701], [1.66, 0.436, 0.294], [6.274, 3.741, 2.883], [7.353, 6.746, 8.553], [10.927, 0.57, 9.51], [8.172, 3.542, 6.075], [6.22, 7.025, 6.387], [2.288, 7.221, 10.701], [2.185, 1.635, 8.837], [3.775, 5.822, 6.147], [8.267, 7.905, 2.779], [0.821, 10.456, 7.324], [8.208, 2.276, 3.65], [7.382, 1.765, 1.125], [6.226, 4.203, 8.009], [6.405, 9.721, 1.687], [3.328, 10.995, 5.8], [2.526, 4.194, 11.205], [5.75, 1.407, 3.506], [1.341, 0.954, 3.883], [0.758, 9.695, 4.368], [3.719, 10.694, 8.456], [3.427, 2.311, 1.963], [10.585, 9.345, 0.658], [10.349, 1.049, 5.407], [9.189, 0.24, 11.127], [9.616, 3.188, 1.113], [5.305, 0.607, 0.514], [0.008, 4.003, 9.498], [10.559, 2.666, 3.395], [1.276, 5.686, 2.608], [1.677, 8.434, 1.623], [4.814, 2.978, 5.444], [5.055, 5.909, 9.966], [10.785, 2.904, 6.966], [8.682, 1.847, 8.493], [7.913, 8.133, 11.125], [6.551, 8.901, 4.612], [9.07, 11.074, 7.106], [1.402, 6.749, 5.337], [6.57, 4.97, 5.14], [1.883, 4.185, 6.384], [9.005, 9.976, 4.472], [8.675, 6.536, 5.499], [6.82, 5.968, 0.591], [7.228, 1.329, 5.893], [1.742, 1.738, 6.411], [5.954, 6.634, 3.121], [2.101, 3.463, 4.01], [0.995, 9.556, 10.181], [2.445, 5.083, 8.68], [0.999, 3.107, 1.647], [8.965, 5.35, 2.489], [4.041, 4.882, 3.401], [10.987, 0.719, 1.676], [10.59, 8.391, 6.525], [11.13, 7.187, 9.677], [8.989, 4.938, 7.97], [0.08, 6.004, 7.364], [9.784, 9.499, 9.046], [3.067, 8.697, 3.985], [7.242, 10.932, 9.65], [5.495, 8.657, 9.742], [2.979, 11.065, 2.449]], "Ta": [[6.945, 6.96, 4.691], [3.253, 5.67, 10.399], [9.043, 11.214, 9.082], [6.553, 7.243, 10.126], [8.977, 1.837, 6.63], [2.508, 10.473, 4.175], [5.42, 2.029, 1.781], [2.38, 0.236, 7.518], [7.266, 5.266, 7.077], [10.287, 5.485, 9.18], [6.742, 2.855, 4.709], [5.586, 5.253, 1.873], [11.182, 11.046, 11.179], [10.602, 6.477, 5.483], [0.565, 7.991, 0.182], [9.256, 1.718, 2.166], [1.671, 1.326, 2.019], [3.512, 4.21, 5.096], [2.147, 6.217, 7.057], [7.643, 9.587, 3.166]]}}, "structure_relaxed_by_dft": {"cubic_cell_side_angstrom": 11.242, "positions_angstrom": {"Ba": [[5.785, 9.763, 7.235], [7.404, 3.484, 10.24], [3.627, 9.83, 11.138]], "Hf": [[10.443, 10.241, 5.574], [2.597, 4.295, 1.94], [0.248, 8.651, 8.27], [10.633, 4.508, 2.479], [1.21, 3.162, 8.035], [0.456, 2.657, 5.042], [7.16, 10.965, 0.421], [8.744, 6.792, 1.123], [1.431, 7.602, 3.45]], "O": [[10.774, 6.519, 1.005], [2.13, 7.84, 7.836], [5.289, 3.646, 0.632], [10.691, 7.382, 3.843], [9.034, 5.587, 10.589], [8.389, 11.034, 2.191], [3.903, 5.857, 1.113], [10.823, 4.737, 4.657], [1.662, 0.379, 0.305], [6.241, 3.685, 2.851], [7.384, 6.75, 8.495], [10.894, 0.575, 9.48], [8.132, 3.536, 6.006], [6.199, 7.001, 6.359], [2.291, 7.151, 10.636], [2.175, 1.654, 8.826], [3.781, 5.796, 6.103], [8.151, 7.881, 2.847], [0.817, 10.405, 7.293], [8.161, 2.223, 3.619], [7.345, 1.743, 1.085], [6.14, 4.21, 7.923], [6.298, 9.669, 1.704], [3.342, 10.972, 5.801], [2.524, 4.144, 11.137], [5.726, 1.344, 3.466], [1.339, 0.933, 3.867], [0.784, 9.633, 4.327], [3.695, 10.648, 8.464], [3.415, 2.299, 1.936], [10.511, 9.233, 0.678], [10.309, 1.049, 5.356], [9.141, 0.222, 11.086], [9.555, 3.21, 1.078], [5.276, 0.587, 0.466], [11.235, 3.976, 9.482], [10.495, 2.663, 3.358], [1.285, 5.666, 2.62], [1.697, 8.381, 1.612], [4.794, 2.909, 5.42], [5.094, 5.862, 9.912], [10.712, 2.914, 6.925], [8.638, 1.847, 8.459], [7.856, 8.198, 11.123], [6.439, 8.892, 4.628], [9.067, 11.025, 7.065], [1.391, 6.726, 5.317], [6.519, 4.952, 5.071], [1.86, 4.184, 6.33], [8.937, 9.935, 4.47], [8.622, 6.483, 5.483], [6.804, 6.004, 0.621], [7.183, 1.313, 5.88], [1.736, 1.758, 6.396], [5.846, 6.643, 3.102], [2.099, 3.431, 3.981], [0.995, 9.472, 10.144], [2.45, 5.027, 8.627], [0.982, 3.092, 1.638], [8.864, 5.36, 2.498], [4.043, 4.829, 3.37], [10.934, 0.702, 1.668], [10.535, 8.355, 6.484], [11.072, 7.143, 9.642], [8.908, 4.856, 7.952], [0.066, 5.982, 7.338], [9.763, 9.451, 9.025], [3.106, 8.648, 3.998], [7.21, 10.868, 9.58], [5.466, 8.606, 9.683], [3.01, 11.01, 2.442]], "Ta": [[6.896, 6.945, 4.631], [3.28, 5.612, 10.344], [9.018, 11.172, 9.036], [6.564, 7.225, 10.076], [8.947, 1.838, 6.591], [2.542, 10.428, 4.17], [5.4, 2.003, 1.744], [2.374, 0.251, 7.512], [7.22, 5.268, 7.019], [10.21, 5.45, 9.136], [6.703, 2.829, 4.68], [5.563, 5.226, 1.867], [11.123, 10.943, 11.135], [10.54, 6.46, 5.449], [0.567, 7.897, 0.184], [9.205, 1.711, 2.115], [1.673, 1.311, 2.005], [3.512, 4.169, 5.069], [2.157, 6.18, 7.018], [7.523, 9.594, 3.193]]}}, "run_times": ["melt and quench on the learned potential PET-MAD-S 1.6 (with VASP's single points, to correct its pressure), 6 runs (100 to 103 atoms): 7,347 to 13,250 s each on 4 vCPUs (AMD EPYC).", "r²SCAN+rVV10 relaxation in VASP, 6 runs (100 to 103 atoms): 678 to 1,266 s each on 16 vCPUs (AMD EPYC, Intel Xeon).", "r²SCAN response to a field in VASP, 4 runs (100 to 103 atoms): 1,302 to 4,311 s each on 16 vCPUs (AMD EPYC, Intel Xeon).", "r²SCAN+rVV10 force constants in VASP, 4 runs (100 to 103 atoms): 511 to 1,373 s each on 16 vCPUs (AMD EPYC, Intel Xeon).", "r²SCAN+rVV10 elastic constants in VASP, 5 runs (100 to 103 atoms): 1,520 to 2,696 s each on 16 vCPUs (AMD EPYC, Intel Xeon).", "HSE06 levels in VASP, 4 runs (100 to 103 atoms): 309 to 557 s each on 16 vCPUs (AMD EPYC, Intel Xeon).", "r²SCAN optical spectrum in VASP, 4 runs (100 to 103 atoms): 574 to 1,012 s each on 16 vCPUs (Intel Xeon).", "r²SCAN+rVV10 elastic constants in VASP, with no result: 1,485 s on 16 vCPUs (AMD EPYC)."]}